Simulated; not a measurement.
{"formula": "NbCoGe", "space_group": "Pnma", "property": "relaxed structure and formation energy", "method": {"name": "r²SCAN", "program": "dft", "known_error": "On magnetic metals in our tests, it missed measured formation enthalpies by 0.08 eV per atom and volumes by 2% on average. Its competing phases and elements may have used one too. Put on one zero, their energies agreed within 0.13 meV per atom in nine of ten, but about one magnetic run in fifty ended in another state."}, "notes": ["A learned potential took the relaxation's first steps, and DFT finished it. No distortion of lower symmetry was looked for, except any that an order of spins or orbitals brings, so the crystal may be unstable against one.", "The hull is built from a list of measured and predicted phases of these elements, in the same method. Most of those were relaxed by a learned potential and then loosely by DFT, which in a few left the potential's cell as it was.", "In our tests the cohesive energies of 22 transition metals missed by 0.4 eV per atom on average, and a compound carries its elements' errors in proportion.", "The states at the Fermi level are averaged over about 0.1 eV.", "The formation energy is relative to bcc Nb, ferromagnetic fcc Co (lower in r²SCAN than its usual form) and diamond Ge.", "A real form can lie above another if it is made at high pressure or temperature. DFT can also misrank two forms, as r²SCAN puts rutile above anatase, and hcp Co above bcc.", "r²SCAN puts the magnetic metals Cr, Fe and Co too low in energy beside many of their compounds, so one that has been made can seem unstable, most of all where that element is among its competing phases. In our tests, the formation energies of CoSb, Co₂P, Zr₂Co, HfCo₂, FeGe, FeSi and Cr₃Si lay about 0.1 to 0.2 eV per atom above measured ones, but those of Pt's alloys with Cr or Fe (CrPt₃, FePt, FePt₃ and Fe₃Pt) lay about as far below."], "caution": "Some of these results are doubtful; see the notes after them.", "structure": {"cell": {"a": 6.321, "b": 3.736, "c": 7.104}, "sites": [["Nb", "4c", 0.0196, 0.25, 0.185], ["Co", "4c", 0.1389, 0.25, 0.5632], ["Ge", "4c", 0.2694, 0.25, 0.883]], "relaxed_in": "r²SCAN", "before_relaxation": {"source": "a calculated one from the Materials Project", "space_group": "Pnma", "cell": {"a": 6.361, "b": 3.769, "c": 7.174}, "sites": [["Nb", "4c", 0.021, 0.25, 0.1854], ["Co", "4c", 0.1398, 0.25, 0.5636], ["Ge", "4c", 0.2681, 0.25, 0.8833]]}}, "values": {"formation_energy_eV_per_atom": -0.419, "energy_above_hull_meV_per_atom": 93, "cohesive_energy_eV_per_atom": 5.43, "band_gap_eV": 0.0, "states_at_fermi_level_per_eV_per_atom": 0.32, "unenhanced_sommerfeld_coefficient_mJ_per_K2_per_mol_of_atoms": 0.76, "density_g_per_cm3": 8.89, "volume_Å3_per_atom": 13.98, "magnetic_order": "antiferromagnetic", "kind_of_order_is_decided_in_this_method": false, "net_moment_μB_per_formula_unit": 0.0, "dimensions_of_bonding": 3, "is_polar": false, "nearest_neighbours_Å": {"Co–Ge": 2.34, "Nb–Ge": 2.66}, "neighbours": {"Nb": "5 Ge (3 at 2.66 and 2 at 2.69 Å), 6 Co (2 at 2.77, 1 at 2.79 and 3 at 2.98 Å) and 4 Nb (2 at 3.23 and 2 at 3.29 Å)", "Co": "4 Ge (2 at 2.34, 1 at 2.37 and 1 at 2.42 Å), 2 Co at 2.72 Å and 6 Nb (2 at 2.77, 1 at 2.79 and 3 at 2.98 Å) [distorted cuboctahedron]", "Ge": "4 Co (2 at 2.34, 1 at 2.37 and 1 at 2.42 Å) and 5 Nb (3 at 2.66 and 2 at 2.69 Å)"}, "shortest_distances_of_other_pairs_Å": {"Ge–Ge": 3.68}, "lowest_mixture_of_other_formulas": [{"formula": "Nb6Co16Ge7", "space_group": "Fm-3m", "share_of_atoms": 0.46, "formation_energy_eV_per_atom": -0.213, "structure_is_from": "the Materials Project"}, {"formula": "Nb5Ge3", "space_group": "I4/mcm", "share_of_atoms": 0.381, "formation_energy_eV_per_atom": -0.555, "structure_is_from": "Alexandria"}, {"formula": "CoGe", "space_group": "Pnma", "share_of_atoms": 0.159, "formation_energy_eV_per_atom": -0.104, "structure_is_by_analogy": true}], "energy_above_that_mixture_meV_per_atom": -93}, "notes_on_the_results": {"notes": ["The crystal lies 93 meV per atom above another structure of this formula, one built by analogy with a form of NbCoSn, in space group F-43m. That structure has a formation energy of −0.512 eV per atom and 15.2 Å³ per atom, and is listed with 3 atoms in its primitive cell. On its own mesh of k-points, that structure's gap is 1.4 eV in r²SCAN.", "The relaxed crystal is itself among the listed phases, one from the Materials Project, and the Materials Project or the COD lists a sample in its space group.", "The magnetic order is undecided, since the lowest states are too close to rank with confidence. DFT often gives a metal weak moments that the real one lacks, so this one's may not be real."]}, "run_times": {"relaxation_and_ground_state": ["r²SCAN single point, 6 runs (12 atoms): from 10 s (270 k-points, light settings) to 21 s (54 k-points, spin-polarised) on 4 vCPUs (AMD EPYC), summing to 1.7 min.", "r²SCAN single point, 14 runs (spin-polarised): from 8 s (12 atoms, 270 k-points, light settings) to 55 s (24 atoms, 135 k-points, light settings) on 16 vCPUs (AMD EPYC), summing to 7.3 min.", "r²SCAN relaxation, 3 runs: from 10 s (12 atoms, 224 k-points, 5 steps) to 91 s (24 atoms, 256 k-points, spin-polarised, 7 steps) on 16 vCPUs (AMD EPYC), summing to 1.9 min.", "r²SCAN single point with band energies (24 atoms, 256 k-points, bands at 216 k-points, spin-polarised): 81 s on 16 vCPUs (AMD EPYC).", "Together these used 2.9 vCPU-hours."]}}